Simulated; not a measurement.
{"formula": "MnAu2Zn8", "space_group": "Immm", "property": "orbital make-up of the electronic states", "method": {"name": "r²SCAN, with Löwdin's projections of the states", "program": "our DFT code", "known_error": "In our tests on 61 crystals, our DFT code and VASP agreed within 0.05 eV on a centre and 1 point on a share nine times in ten, but another choice of orbitals often changes a share by 10 to 60% of itself, and typically moves a centre by 0.1 eV, or by 0.3 for an early metal's d and 0.7 for a metal's p."}, "notes": ["Our DFT code projects the states on free atoms' orbitals, made orthogonal by Löwdin's method, and our own script averages over energy, so counts and shares are approximate.", "A shell's centre is the mean energy of the middle 80% of its filled states, over all its element's atoms, and its marks are the means around their 10% and 90% points. Its count includes its share of the bonds, so a formally empty shell has one too.", "In our tests against measurement (in arXiv:1505.05245 and arXiv:2007.11150), r²SCAN put the d states of Zn and Cd 1.6 to 3.2 eV too high.", "Energies are from the Fermi level, and states are counted down to −12 eV, or −17 for Zn 3d. A shell may have gaps between its marks, so its centre is a mean and needn't be a level. Weight in a distant band can pull a mark far out, and the centre too.", "Densities of states are of both spins, and are converged to about 5%, except beside narrow peaks and in dips. Those at the Fermi level are averaged over about 0.1 eV, so beside a steep edge they take in its tail.", "These states are calculated without spin–orbit coupling, which would split Au 5d.", "The remaining notes are on the crystal's structure and ground state.", "r²SCAN can give a metal moments that are too large, or that the real one lacks, and can choose the wrong order."], "caution": "Some of these results are doubtful; see the notes after them.", "structure": {"cell": {"a": 4.267, "b": 7.128, "c": 10.911}, "sites": [["Mn", "2a", 0, 0, 0], ["Au", "4i", 0, 0, 0.2898], ["Zn", "4h", 0, 0.2052, 0.5], ["Zn", "4j", 0.5, 0, 0.1472], ["Zn", "8l", 0, 0.301, 0.137]], "relaxed_in": "r²SCAN", "starting_structure": "a calculated one from the Alexandria database"}, "values": {"filled_shells": {"Mn 3d": {"electrons_per_atom": 5.9, "centre_eV": -2.93, "lower_mark_eV": -4.6, "upper_mark_eV": -0.9}, "Au 5d": {"electrons_per_atom": 9.8, "centre_eV": -5.46, "lower_mark_eV": -7.5, "upper_mark_eV": -4.1}, "Zn 3d": {"electrons_per_atom": 10.0, "centre_eV": -7.79, "lower_mark_eV": -8.4, "upper_mark_eV": -7.1}}, "states_at_the_fermi_level_per_eV_per_atom": 0.28, "mean_states_per_eV_per_atom_in_ranges_from_the_fermi_level": {"−1.5 to 0 eV": 0.3, "−0.3 to 0 eV": 0.29, "0 to 0.3 eV": 0.27, "0 to 1.5 eV": 0.3}, "shares_at_the_fermi_level_percent": {"Mn 3d": 23, "Au 5d": 3, "Zn 3d": 2, "the rest": 72}, "states_at_the_fermi_level_per_eV_per_atom_of_its_element": {"Mn 3d": 0.7, "Au 5d": 0.047, "Zn 3d": 0.006}}, "ground_state": {"method": "r²SCAN", "program": "our DFT code", "energy_above_hull_meV_per_atom": 27, "magnetic_order": "ferromagnetic"}, "notes_on_the_results": {"notes": ["Within 1.5 eV of the Fermi level the density of states, per eV and atom and averaged over about 0.1 eV, is highest (0.37) at +1.40 eV. Within 1.5 eV of the Fermi level it is lowest (0.26) at +0.85 eV.", "The rest of the states lies in shells that aren't named, such as most elements' outer s, or in no orbital, as between the atoms. At the Fermi level it is so large that the named shells are a poor description. Most metals' empty p shells aren't projected on, so their neighbours' counts and shares take in part of that weight."]}, "run_times": {"this_property": ["Our DFT code, r²SCAN single point with density of states (11 atoms, 10×10×10 k-mesh, 18×18×18 k-mesh for the density of states, spin-polarised): 2.5 min on 16 vCPUs (AMD EPYC)."]}}